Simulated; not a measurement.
{"formula": "LiBeSb", "space_group": "P6_3mc", "property": "surface energy and band edges", "of": {"face": "(1 1 -2 0)", "termination": "LiBeSb, with LiBeSb at 2.08 Å beneath it as cut"}, "method": {"name": "r²SCAN on a slab, with HSE06 for the band edges that are marked so", "program": "dft", "known_error": "In our tests on ten faces, ionisation energies were on average 0.4 eV off in HSE06 and 0.8 in r²SCAN, and up to 1.1 and 1.7 too low (MgO), and seven faces' affinities 0.3 and 0.4 eV off on average, and up to 0.9 and 1.2; the surface energy is untested."}, "notes": ["The band edges are the crystal's own, and leave out the face's states in the gap.", "The cut breaks 16.4 Li–Sb (2.88 to 3.00 Å) and 8.2 Be–Sb (2.53 Å) bonds per nm², besides 8.2 Li–Be (2.60 Å) contacts, for the two new faces together.", "The slab is bare and stoichiometric. A learned potential (PET-OMat) chose its cut and starting positions, from which r²SCAN relaxed it, with its middle held. A reconstruction may have been missed.", "The remaining notes are on the crystal's structure and ground state.", "A real form can lie above another if it is made at high pressure or temperature. DFT can also misrank two forms, as r²SCAN puts rutile above anatase, and hcp Co above bcc.", "With spin–orbit coupling a gap in r²SCAN is usually too narrow, so it needn't be nearer the real one than the gap without."], "caution": "The crystal's structure or ground state is in some doubt; see the notes after the results.", "values": {"surface_energy_J_per_m2": 0.69, "ionisation_energy_eV": 3.85, "electron_affinity_eV": 2.72, "ionisation_energy_hse06_eV": 3.99, "electron_affinity_hse06_eV": 2.66, "gap_at_face_eV": 0.59, "empty_surface_states_below_conduction_bottom_eV": 0.54, "tensile_surface_stress_averaged_over_directions_N_per_m": 0.4, "outer_atoms_move_out_from_slab_middle_A": {"Be": -0.27, "Sb": 0.06, "Li": 0.02}}, "structure": {"cell": {"a": 4.162, "c": 6.768}, "sites": [["Li", "2a", 0, 0, 0], ["Be", "2b", "1/3", "2/3", 0.1484], ["Sb", "2b", "1/3", "2/3", 0.7649]], "relaxed_in": "r²SCAN", "starting_structure": "a measured one from the Crystallography Open Database", "slab": {"atoms": 48, "thickness_A": 16.6, "surface_cell": {"a": 6.77, "b": 7.21, "gamma": 90.0}}}, "ground_state": {"method": "r²SCAN", "program": "dft", "energy_above_hull_meV_per_atom": 15, "magnetic_order": "none"}, "notes_on_the_results": {"notes": ["The values leave out spin–orbit coupling, which takes the crystal's gap from 1.12 to 0.94 eV, and can move both band edges.", "The remaining notes are on the crystal's structure and ground state.", "The crystal lies 15 meV per atom above another structure of this formula, one from the Materials Project in space group F-43m.", "Without spin–orbit coupling, a narrow gap in r²SCAN of a compound of Sb, Te, Hg or Tl can be too wide as well as too narrow."]}, "run_times": {"this_property": ["The learned potential PET-OMat, first guess at the structure, which DFT may not use (6 atoms): 7 s on 4 vCPUs (Intel Xeon).", "The learned potential PET-OMat, screening and relaxations of candidate slabs, 4 runs (at most 128 atoms): from 29 s (1 face) to 3.0 min (12 faces) on 16 vCPUs (Intel Xeon), summing to 4.9 min.", "r²SCAN single point, 11 runs: from 4 s (6 atoms, 100 k-points) to 82 s (6 atoms, 1,911 k-points) on 4 vCPUs (Intel Xeon), summing to 5.0 min.", "r²SCAN single point, 7 runs: from 11 s (36 atoms, 35 k-points, cell with vacuum) to 3.6 min (84 atoms, 49 k-points, cell with vacuum) on 16 vCPUs, summing to 8.4 min.", "r²SCAN relaxation in a fixed cell, 4 runs (cell with vacuum): from 7 s (24 atoms, 12 k-points, 6 steps) to 15 s (48 atoms, 16 k-points, 4 steps) on 16 vCPUs, summing to 51 s.", "r²SCAN single point with band energies, 2 runs (cell with vacuum): 62 s (36 atoms, 35 k-points, bands at 26 k-points) and 77 s (48 atoms, 20 k-points, bands at 16 k-points) on 16 vCPUs (Intel Xeon).", "r²SCAN single point with band energies, 2 runs (6 atoms, bands at 1 k-point): 5 s (75 k-points) and 6 s (196 k-points) on 4 vCPUs (Intel Xeon).", "HSE06 single point with band energies (6 atoms, 196 k-points, bands at 3 k-points): 16 s on 16 vCPUs (AMD EPYC).", "HSE06 single point, 2 runs (cell with vacuum): 53 s (24 atoms, 12 k-points) and 63 s (30 atoms, 9 k-points) on 16 vCPUs (Intel Xeon).", "Together these used 5.3 vCPU-hours.", "These runs were for 5 cuts of its faces together."]}}